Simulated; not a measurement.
{"formula": "Ca2Zn4InAl3", "space_group": "P-4m2", "property": "Bader charges", "method": {"name": "r²SCAN, with Bader's analysis of the density", "program": "our DFT code", "known_error": "In our tests on over 100 crystals, our DFT code's and VASP's mean charges of an element differed by 0.01 e in the median, and by about 0.3 e at most, in perchlorates, where our DFT code's match a calculation with all the electrons."}, "notes": ["Sites are numbered by element in the order of the structure's list, and are given only where an element's atoms differ by 0.05 e or more.", "A Bader charge is not an oxidation state: in a salt it's usually smaller, and in an alloy it also counts how the atoms share the space.", "Our own script averages the atoms' charges, and gives any maximum of the density on a bond between two like atoms of a non-metal or metalloid to those atoms.", "Electrons between the atoms, as in an electride, count as an atom's unless the density has a maximum there."], "values": {"mean_charges_e": {"Ca": 1.39, "Zn": -1.04, "In": -0.34, "Al": 0.57}, "charges_of_unlike_sites_e": {"Zn1": -0.95, "Zn2": -0.95, "Zn3": -1.12, "Al1": 0.47, "Al2": 0.62}, "mean_basin_volumes_Å3": {"Ca": 14.8, "Zn": 23.9, "In": 25.3, "Al": 16.7}}, "structure": {"cell": {"a": 4.243, "c": 11.145}, "sites": [["Ca", "2g", 0, 0.5, 0.2407], ["Zn", "1a", 0, 0, 0], ["Zn", "1b", 0.5, 0.5, 0], ["Zn", "2g", 0, 0.5, 0.6481], ["In", "1c", 0.5, 0.5, 0.5], ["Al", "1d", 0, 0, 0.5], ["Al", "2g", 0, 0.5, 0.8704]], "relaxed_in": "r²SCAN", "starting_structure": "a calculated one from the Alexandria database"}, "ground_state": {"method": "r²SCAN", "program": "our DFT code", "energy_above_hull_meV_per_atom": 63, "magnetic_order": "none"}, "run_times": {"this_property": ["Our DFT code, r²SCAN single point with Bader charges (10 atoms, 432 k-points): 32 s on 4 vCPUs (AMD EPYC)."]}}